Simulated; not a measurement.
{"formula": "Cs3TlCu2Br8", "space_group": "P-3m1", "property": "effective masses", "method": {"name": "r²SCAN+rVV10 without spin–orbit coupling or phonons, as the bare bands' conductivity masses, averaged over each edge's carriers at 300 K", "program": "The DFT code and BoltzTraP2 26.3.1"}, "notes": ["A carrier's mass is the harmonic mean over directions.", "The distance to the next band is the least at one k-point, among the states within 0.1 eV of the edge.", "Spin–orbit coupling on its heavy atoms can change the masses markedly.", "Spin–orbit coupling splits a degenerate valence top, and can make the holes' density-of-states mass lighter.", "The remaining notes are on the crystal's structure and ground state.", "r²SCAN binds monovalent Cu in halides too weakly against divalent Cu and the metal, by 0.3 to 0.5 eV for each Cu atom in our tests against measurement. So it makes the real CuCl, CuBr and CuI unstable, and halides with less Cu too stable.", "The ground state's two gaps alone don't show whether spin–orbit coupling has inverted the bands.", "r²SCAN+rVV10 puts Cu's and Ag's filled d levels too high, so such a compound's gap is typically 1 to 2 eV too narrow, and can close."], "caution": "Some of these results are doubtful; see the notes after them.", "values": {"electron_mass_mₑ": 0.52, "electron_masses_by_direction_mₑ": {"in the ab plane": 0.35, "along c": 14}, "electron_density_of_states_mass_mₑ": 0.76, "effective_density_of_conduction_states_at_300_K_per_cm3": 1.7e+19, "conduction_bottom_at": "Γ", "distance_to_the_next_conduction_band_eV": 3.64, "hole_mass_mₑ": 5.8, "hole_masses_by_direction_mₑ": {"in the ab plane": 4.2, "along c": 27}, "hole_density_of_states_mass_mₑ": 9.7, "effective_density_of_valence_states_at_300_K_per_cm3": 7.5e+20, "valence_top_at": "A", "distance_to_the_next_valence_band_eV": 0.0}, "structure": {"cell": {"a": 7.617, "c": 9.877}, "sites": [["Cs", "1a", 0, 0, 0], ["Cs", "2d", "1/3", "2/3", 0.3729], ["Tl", "1b", 0, 0, 0.5], ["Cu", "2d", "1/3", "2/3", 0.7953], ["Br", "2d", "1/3", "2/3", 0.0269], ["Br", "6i", 0.1693, 0.8307, 0.6828]], "relaxed_in": "r²SCAN+rVV10", "starting_structure": "a calculated one from the Alexandria database"}, "ground_state": {"method": "r²SCAN+rVV10", "program": "dft", "energy_above_hull_meV_per_atom": 41, "magnetic_order": "none"}, "notes_on_the_results": {"notes": ["Two bands meet at the valence top, to within 5 meV.", "Spin–orbit coupling may invert these bands, which would make these masses false.", "The gap of these bands, 0.15 eV, is well under HSE06's with spin–orbit coupling, 0.36, so their edges may be other states than the real ones, or have other shapes."], "on_the_method": {"known_error": "We have no test on bands as narrow as its holes', whose masses depend strongly on the functional, and whose real carriers often hop as small polarons."}}, "run_times": {"this_property": ["r²SCAN+rVV10 single point with band energies, 6 runs (14 atoms, 4×4×4 k-mesh): from 5 s (bands at 24 k-points) to 40 s (bands at 320 k-points) on 16 vCPUs, summing to 1.9 min.", "BoltzTraP2, band interpolation and Boltzmann transport (14 atoms, 6 bands, 283 irreducible k-points): 8 s on 4 vCPUs (Intel Xeon).", "Together these used 31 vCPU-minutes."]}}